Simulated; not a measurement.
{"material": "amorphous BTbO₃ on GaAs", "family": "amorphous insulators on silicon, germanium and other cubic channels", "design": {"channel": "GaAs", "host": "B", "guest": "Tb", "share": 0.5, "nitrogen": 0}, "what": "one periodic stack of amorphous BTbO₃ and GaAs(001), with two interfaces", "formula": "Ga48Tb28As40B28O96", "method": "A stack is periodic, with two abrupt interfaces on GaAs(001), and has no native oxide, interlayer, hydrogen or fixed charge. Both of the channel's faces end in Ga. The insulator has just enough extra anions to take the electrons of the faces' cut bonds. The insulator was melted and quenched between the faces by the learned potential PET-MAD, with every mass set to 25 u, under restraints that keep the channel whole, its back bonds free of anions, the anions apart and the film unpolarised. Then r²SCAN relaxed it for up to about eight steps at one k-point, with the channel's inner planes held, and lined up the two sides by the potentials at their atoms. The insulator's edges are medians over 6 cells of the glass alone, which PET-MAD quenched and r²SCAN relaxed. They are from PBE0 with 1/ε∞ of exact exchange, in one snapshot of PET-MAD's zero-point and 300 K vibrations. The channel's edges are HSE06's at r²SCAN's lattice, with the valence edge raised as spin–orbit coupling raises r²SCAN's. The code is our DFT code, but for the channel's lattice and spin–orbit shift and the glass's ε∞, which are VASP's.", "check_against_measurements": {"summary": "This method failed its check, against internal photoemission from one group on 12 channels and photoemission from seven groups on silicon. Between channels, a change in the insulator's conduction edge over the channel's valence edge was 0.68 eV off (root mean square), where 0.5 was allowed and predicting no change gives 0.70. A change of insulator was 0.69 eV off for electrons, against 0.64, and 0.87 for holes, against 0.92. Without silica, both were about twice as far off as predicting no change. Against internal photoemission, the conduction edges of insulators other than silica lay 0.5 eV too low on silicon, on average, and 0.5 eV too high on germanium. Barriers for holes were 0.7 eV too high on average, and Al₂O₃'s and HfO₂'s on silicon 0.9 to 2.3 eV too high. Nine of the alloy channels weren't compared, SiGe among them. The channel's gap, which the barrier for electrons subtracts, is unchecked, as are the density, the permittivity and the bonds.", "properties": {}}, "known_limit": "Where our DFT code holds a lanthanide's 4f shell in the core, it uses pslibrary's PAW files with an added f projector. That projector was set by agreement with VASP, so a repeat in VASP isn't wholly independent.", "caveats": ["The potential feels no long-range field, and it sets where the ions near the interface end up, and so the interface's dipole. Melting eight pairs again in r²SCAN moved their mean barriers by up to 0.7 eV, and the standard errors leave that out.", "A stack has a gap if r²SCAN gives it over 0.3 eV at its one k-point. The others are averaged in, and the mean is unsound if they are the majority.", "The learned potential treated Tb as Y. DFT has Tb with its 4f shell in the core, so the edges leave out any 4f levels.", "By our own rule, a cell is partly crystallised if its cations' strongest Bragg peak is over half a perfect crystal's. Glassy ones have 0.15 to 0.4 of it, and some lie between.", "The hybrid's gaps of these glasses can miss those of real films by about 2 eV either way. Silica's is 9.9 eV against a measured 8.9 (Afanas'ev and Stesmans, 2000)."], "this_stack": {"electron_barrier_ev": 2.44, "hole_barrier_ev": 3.488, "r2scan_gap_at_one_k_point_ev": 1.754}, "mean_of_all_stacks": {"electron_barrier_ev": 2.703, "hole_barrier_ev": 3.222, "percent_with_a_gap": 100.0}, "partly_crystallised": false, "strongest_bragg_peak_of_the_cations": 0.187, "mean_atom_of_the_channel_faces": {"bonds_to_insulator_anions": 2.062, "bonds_to_insulator_cations": 0.0, "bonds_along_the_face": 0.0, "share_with_under_four_bonds": 0.062}, "largest_force_left_ev_angstrom": 0.576, "quench_ps": 13.8, "structure_from_learned_potential": {"lattice_angstrom": [[11.336, 0.0, 0.0], [0.0, 11.336, 0.0], [0.0, 0.0, 32.893]], "sites_fractional": [["Ga", 0.9397, 0.0666, 0.4523], ["Ga", 0.2887, 0.2596, 0.4267], ["Ga", 0.0097, 0.4856, 0.4411], ["Ga", 0.2772, 0.7903, 0.4128], ["Ga", 0.4955, 0.9762, 0.4236], ["Ga", 0.7757, 0.3002, 0.432], ["Ga", 0.5149, 0.4838, 0.4401], ["Ga", 0.7261, 0.7168, 0.4298], ["As", 0.1339, 0.374, 0.3916], ["As", 0.3872, 0.121, 0.3828], ["As", 0.1086, 0.8979, 0.392], ["As", 0.3788, 0.616, 0.3908], ["As", 0.6291, 0.3877, 0.3867], ["As", 0.8673, 0.1381, 0.3885], ["As", 0.6342, 0.8646, 0.3848], ["As", 0.8915, 0.6242, 0.3934], ["Ga", 0.0052, 0.2524, 0.3463], ["Ga", 0.2455, 0.9984, 0.3446], ["Ga", 0.0061, 0.7568, 0.3472], ["Ga", 0.2509, 0.5034, 0.3458], ["Ga", 0.5088, 0.2554, 0.3439], ["Ga", 0.7519, 0.002, 0.3446], ["Ga", 0.4975, 0.7438, 0.3447], ["Ga", 0.7595, 0.5082, 0.3458], ["As", 0.125, 0.125, 0.3016], ["As", 0.375, 0.375, 0.3016], ["As", 0.125, 0.625, 0.3016], ["As", 0.375, 0.875, 0.3016], ["As", 0.625, 0.125, 0.3016], ["As", 0.875, 0.375, 0.3016], ["As", 0.625, 0.625, 0.3016], ["As", 0.875, 0.875, 0.3016], ["Ga", 0.0, 0.0, 0.2585], ["Ga", 0.25, 0.25, 0.2585], ["Ga", 0.0, 0.5, 0.2585], ["Ga", 0.25, 0.75, 0.2585], ["Ga", 0.5, 0.0, 0.2585], ["Ga", 0.75, 0.25, 0.2585], ["Ga", 0.5, 0.5, 0.2585], ["Ga", 0.75, 0.75, 0.2585], ["As", 0.125, 0.375, 0.2154], ["As", 0.375, 0.125, 0.2154], ["As", 0.125, 0.875, 0.2154], ["As", 0.375, 0.625, 0.2154], ["As", 0.625, 0.375, 0.2154], ["As", 0.875, 0.125, 0.2154], ["As", 0.625, 0.875, 0.2154], ["As", 0.875, 0.625, 0.2154], ["Ga", 0.0, 0.25, 0.1723], ["Ga", 0.25, 0.0, 0.1723], ["Ga", 0.0, 0.75, 0.1723], ["Ga", 0.25, 0.5, 0.1723], ["Ga", 0.5, 0.25, 0.1723], ["Ga", 0.75, 0.0, 0.1723], ["Ga", 0.5, 0.75, 0.1723], ["Ga", 0.75, 0.5, 0.1723], ["As", 0.125, 0.125, 0.1292], ["As", 0.375, 0.375, 0.1292], ["As", 0.125, 0.625, 0.1292], ["As", 0.375, 0.875, 0.1292], ["As", 0.625, 0.125, 0.1292], ["As", 0.875, 0.375, 0.1292], ["As", 0.625, 0.625, 0.1292], ["As", 0.875, 0.875, 0.1292], ["Ga", 0.9979, 0.0028, 0.0887], ["Ga", 0.2513, 0.2533, 0.0837], ["Ga", 0.9999, 0.499, 0.0834], ["Ga", 0.2488, 0.7477, 0.0858], ["Ga", 0.4961, 0.0025, 0.0882], ["Ga", 0.7528, 0.255, 0.0851], ["Ga", 0.4957, 0.5034, 0.0841], ["Ga", 0.7527, 0.7464, 0.0886], ["As", 0.1311, 0.3813, 0.038], ["As", 0.378, 0.1197, 0.0418], ["As", 0.1111, 0.8712, 0.0456], ["As", 0.375, 0.6361, 0.0394], ["As", 0.627, 0.3815, 0.0396], ["As", 0.8872, 0.1317, 0.0449], ["As", 0.6274, 0.8769, 0.0517], ["As", 0.8663, 0.6291, 0.0412], ["Ga", 0.0308, 0.2258, 0.9988], ["Ga", 0.229, 0.9994, 0.0054], ["Ga", 0.956, 0.7897, 0.0013], ["Ga", 0.2706, 0.497, 0.9941], ["Ga", 0.5375, 0.2179, 0.0026], ["Ga", 0.7556, 0.9982, 0.0115], ["Ga", 0.5152, 0.7686, 0.0027], ["Ga", 0.7091, 0.5466, 0.997], ["O", 0.7749, 0.3995, 0.8162], ["B", 0.3738, 0.8865, 0.9387], ["Tb", 0.1905, 0.6525, 0.8091], ["O", 0.3972, 0.9786, 0.9072], ["O", 0.3284, 0.3791, 0.5426], ["O", 0.345, 0.2996, 0.6078], ["Tb", 0.5741, 0.0328, 0.9301], ["B", 0.7639, 0.7637, 0.8315], ["O", 0.4348, 0.1291, 0.5459], ["O", 0.9354, 0.5225, 0.643], ["O", 0.0988, 0.9719, 0.7893], ["O", 0.5492, 0.4609, 0.4977], ["O", 0.2023, 0.7833, 0.8584], ["Tb", 0.5613, 0.1131, 0.6595], ["Tb", 0.2279, 0.108, 0.9164], ["B", 0.3252, 0.274, 0.648], ["B", 0.8393, 0.7615, 0.5609], ["Tb", 0.2743, 0.8941, 0.6146], ["Tb", 0.8565, 0.3713, 0.6807], ["O", 0.4347, 0.0344, 0.6116], ["O", 0.524, 0.4528, 0.8264], ["O", 0.3202, 0.25, 0.8733], ["O", 0.7681, 0.6606, 0.5618], ["O", 0.9519, 0.1342, 0.5611], ["Tb", 0.6995, 0.9318, 0.5075], ["B", 0.441, 0.3574, 0.9464], ["O", 0.9621, 0.2163, 0.7988], ["Tb", 0.4795, 0.6349, 0.9016], ["Tb", 0.9893, 0.2993, 0.5142], ["O", 0.2467, 0.7043, 0.6111], ["O", 0.4721, 0.8937, 0.9685], ["O", 0.5825, 0.1768, 0.5959], ["O", 0.5943, 0.2645, 0.7481], ["O", 0.8652, 0.3734, 0.5579], ["Tb", 0.2417, 0.5447, 0.5315], ["O", 0.1971, 0.3409, 0.8236], ["O", 0.4928, 0.7552, 0.8473], ["B", 0.4835, 0.1131, 0.5836], ["O", 0.8936, 0.2976, 0.74], ["Tb", 0.802, 0.7419, 0.9252], ["O", 0.3717, 0.6597, 0.7075], ["Tb", 0.6145, 0.6373, 0.5135], ["Tb", 0.9998, 0.9456, 0.5455], ["O", 0.6759, 0.2709, 0.6812], ["O", 0.6689, 0.6018, 0.8962], ["Tb", 0.4769, 0.2872, 0.5047], ["O", 0.17, 0.0079, 0.5076], ["O", 0.8983, 0.955, 0.4877], ["Tb", 0.6678, 0.5209, 0.7834], ["O", 0.8449, 0.0075, 0.8671], ["O", 0.0714, 0.1593, 0.47], ["O", 0.9606, 0.7428, 0.5607], ["Tb", 0.1023, 0.9598, 0.7179], ["O", 0.8477, 0.1878, 0.4812], ["O", 0.9917, 0.7378, 0.9494], ["Tb", 0.3819, 0.8604, 0.7234], ["Tb", 0.9288, 0.5482, 0.5767], ["O", 0.2253, 0.8111, 0.7702], ["O", 0.238, 0.8942, 0.6801], ["B", 0.1721, 0.1067, 0.4845], ["Tb", 0.0699, 0.1664, 0.6155], ["O", 0.4997, 0.2484, 0.9447], ["Tb", 0.0744, 0.371, 0.7652], ["O", 0.7503, 0.0349, 0.6476], ["O", 0.2094, 0.2585, 0.7325], ["B", 0.81, 0.4213, 0.854], ["B", 0.2221, 0.936, 0.7856], ["O", 0.1166, 0.9847, 0.5998], ["O", 0.5316, 0.8207, 0.5289], ["O", 0.1286, 0.5492, 0.5849], ["O", 0.3333, 0.8451, 0.5495], ["O", 0.3856, 0.2453, 0.8066], ["O", 0.28, 0.1605, 0.4756], ["O", 0.4728, 0.6211, 0.7912], ["O", 0.8875, 0.3932, 0.4591], ["O", 0.1483, 0.975, 0.8772], ["B", 0.6502, 0.328, 0.7161], ["O", 0.2924, 0.9482, 0.8249], ["B", 0.4422, 0.5371, 0.8211], ["O", 0.1598, 0.2804, 0.569], ["O", 0.1431, 0.1159, 0.9797], ["O", 0.0282, 0.4592, 0.703], ["O", 0.4427, 0.4284, 0.912], ["O", 0.8284, 0.8788, 0.9815], ["B", 0.0357, 0.5241, 0.668], ["O", 0.9174, 0.4699, 0.8655], ["O", 0.7839, 0.5161, 0.9475], ["O", 0.3861, 0.3845, 0.9814], ["B", 0.3012, 0.5975, 0.7273], ["O", 0.6961, 0.9017, 0.9045], ["O", 0.7652, 0.1628, 0.7775], ["O", 0.1344, 0.5866, 0.6572], ["O", 0.8451, 0.7478, 0.8618], ["O", 0.4808, 0.0183, 0.7077], ["O", 0.2357, 0.5414, 0.7524], ["Tb", 0.2301, 0.4304, 0.8908], ["O", 0.6063, 0.6615, 0.973], ["B", 0.8346, 0.9937, 0.6685], ["O", 0.3933, 0.3631, 0.4505], ["O", 0.6578, 0.2535, 0.4728], ["Tb", 0.5203, 0.2853, 0.8643], ["B", 0.489, 0.7382, 0.8063], ["Tb", 0.5079, 0.9616, 0.8321], ["B", 0.733, 0.1864, 0.4953], ["B", 0.6461, 0.1684, 0.7707], ["O", 0.3689, 0.8823, 0.4456], ["O", 0.0279, 0.5313, 0.8047], ["B", 0.1717, 0.6173, 0.6179], ["O", 0.0856, 0.4864, 0.4937], ["O", 0.0498, 0.18, 0.8907], ["O", 0.2057, 0.2769, 0.6591], ["O", 0.9046, 0.244, 0.6368], ["O", 0.5449, 0.0225, 0.4739], ["Tb", 0.3963, 0.1648, 0.7437], ["O", 0.7397, 0.7621, 0.4827], ["B", 0.0431, 0.2547, 0.9233], ["O", 0.4076, 0.653, 0.5309], ["O", 0.4927, 0.8284, 0.78], ["O", 0.649, 0.1034, 0.9865], ["O", 0.5988, 0.6248, 0.446], ["B", 0.8698, 0.2269, 0.7723], ["Tb", 0.0006, 0.0675, 0.8397], ["O", 0.4077, 0.2406, 0.6754], ["B", 0.7559, 0.9329, 0.8684], ["O", 0.2361, 0.56, 0.9435], ["O", 0.2814, 0.0091, 0.755], ["O", 0.2558, 0.9186, 0.9565], ["O", 0.1004, 0.5711, 0.8697], ["O", 0.8023, 0.8766, 0.5619], ["O", 0.0951, 0.1312, 0.6891], ["B", 0.2171, 0.9019, 0.8545], ["O", 0.7312, 0.6845, 0.8032], ["O", 0.5654, 0.0932, 0.7849], ["B", 0.0095, 0.5252, 0.8459], ["O", 0.7304, 0.4028, 0.8869], ["B", 0.2947, 0.2747, 0.8312], ["O", 0.6876, 0.4408, 0.7223], ["B", 0.1698, 0.222, 0.6958], ["Tb", 0.166, 0.7302, 0.9224], ["Tb", 0.3729, 0.9842, 0.505], ["O", 0.1506, 0.3095, 0.9318], ["B", 0.4228, 0.7711, 0.538], ["O", 0.7075, 0.8787, 0.8329], ["B", 0.7262, 0.5055, 0.9112], ["Tb", 0.7865, 0.2067, 0.5857], ["O", 0.3458, 0.5556, 0.8453], ["O", 0.3644, 0.7658, 0.9249], ["B", 0.2735, 0.3164, 0.5733], ["O", 0.9161, 0.9508, 0.6899], ["O", 0.7042, 0.1263, 0.529], ["O", 0.5748, 0.1098, 0.8702], ["O", 0.9546, 0.2586, 0.951]]}, "structure_after_r2scan": {"lattice_angstrom": [[11.336, 0.0, 0.0], [0.0, 11.336, 0.0], [0.0, 0.0, 32.893]], "sites_fractional": [["Ga", 0.9279, 0.0615, 0.4515], ["Ga", 0.2866, 0.2534, 0.4274], ["Ga", 0.0033, 0.4744, 0.438], ["Ga", 0.2731, 0.7844, 0.4105], ["Ga", 0.4887, 0.9767, 0.4238], ["Ga", 0.7717, 0.2937, 0.4213], ["Ga", 0.5237, 0.458, 0.4439], ["Ga", 0.7158, 0.706, 0.4308], ["As", 0.1355, 0.3699, 0.3906], ["As", 0.3844, 0.1193, 0.3822], ["As", 0.106, 0.8949, 0.3917], ["As", 0.3779, 0.6121, 0.3915], ["As", 0.6235, 0.3904, 0.3826], ["As", 0.8687, 0.1307, 0.3862], ["As", 0.6304, 0.8617, 0.3867], ["As", 0.8869, 0.6225, 0.3941], ["Ga", 0.006, 0.251, 0.3457], ["Ga", 0.243, 0.9959, 0.3445], ["Ga", 0.0042, 0.7551, 0.3471], ["Ga", 0.2513, 0.5034, 0.3454], ["Ga", 0.5055, 0.2529, 0.3429], ["Ga", 0.7478, 0.9968, 0.3445], ["Ga", 0.4944, 0.742, 0.3452], ["Ga", 0.7602, 0.5111, 0.3447], ["As", 0.125, 0.125, 0.3016], ["As", 0.375, 0.375, 0.3016], ["As", 0.125, 0.625, 0.3016], ["As", 0.375, 0.875, 0.3016], ["As", 0.625, 0.125, 0.3016], ["As", 0.875, 0.375, 0.3016], ["As", 0.625, 0.625, 0.3016], ["As", 0.875, 0.875, 0.3016], ["Ga", 0.0, 0.0, 0.2585], ["Ga", 0.25, 0.25, 0.2585], ["Ga", 0.0, 0.5, 0.2585], ["Ga", 0.25, 0.75, 0.2585], ["Ga", 0.5, 0.0, 0.2585], ["Ga", 0.75, 0.25, 0.2585], ["Ga", 0.5, 0.5, 0.2585], ["Ga", 0.75, 0.75, 0.2585], ["As", 0.125, 0.375, 0.2154], ["As", 0.375, 0.125, 0.2154], ["As", 0.125, 0.875, 0.2154], ["As", 0.375, 0.625, 0.2154], ["As", 0.625, 0.375, 0.2154], ["As", 0.875, 0.125, 0.2154], ["As", 0.625, 0.875, 0.2154], ["As", 0.875, 0.625, 0.2154], ["Ga", 0.0, 0.25, 0.1723], ["Ga", 0.25, 0.0, 0.1723], ["Ga", 0.0, 0.75, 0.1723], ["Ga", 0.25, 0.5, 0.1723], ["Ga", 0.5, 0.25, 0.1723], ["Ga", 0.75, 0.0, 0.1723], ["Ga", 0.5, 0.75, 0.1723], ["Ga", 0.75, 0.5, 0.1723], ["As", 0.125, 0.125, 0.1292], ["As", 0.375, 0.375, 0.1292], ["As", 0.125, 0.625, 0.1292], ["As", 0.375, 0.875, 0.1292], ["As", 0.625, 0.125, 0.1292], ["As", 0.875, 0.375, 0.1292], ["As", 0.625, 0.625, 0.1292], ["As", 0.875, 0.875, 0.1292], ["Ga", 0.9977, 0.0025, 0.0887], ["Ga", 0.2513, 0.2538, 0.0833], ["Ga", 0.0002, 0.4985, 0.0834], ["Ga", 0.2489, 0.7469, 0.0858], ["Ga", 0.4954, 0.0028, 0.0881], ["Ga", 0.7519, 0.2547, 0.0854], ["Ga", 0.4953, 0.5018, 0.0841], ["Ga", 0.7514, 0.7472, 0.0891], ["As", 0.1285, 0.38, 0.0369], ["As", 0.3789, 0.1199, 0.0408], ["As", 0.108, 0.8671, 0.0455], ["As", 0.3745, 0.6338, 0.0384], ["As", 0.6243, 0.3777, 0.0392], ["As", 0.8848, 0.1305, 0.0449], ["As", 0.6267, 0.8768, 0.0514], ["As", 0.8633, 0.6278, 0.042], ["Ga", 0.0263, 0.2233, 0.9981], ["Ga", 0.2272, 0.9992, 0.0074], ["Ga", 0.9477, 0.7892, 0.0017], ["Ga", 0.2695, 0.4926, 0.9927], ["Ga", 0.5407, 0.2123, 0.0006], ["Ga", 0.7551, 0.9969, 0.0109], ["Ga", 0.516, 0.7668, 0.0027], ["Ga", 0.7062, 0.5435, 0.9989], ["O", 0.7169, 0.3495, 0.8264], ["B", 0.3734, 0.8865, 0.9397], ["Tb", 0.1602, 0.623, 0.8115], ["O", 0.3952, 0.9776, 0.9076], ["O", 0.3263, 0.3455, 0.5423], ["O", 0.3377, 0.2723, 0.6086], ["Tb", 0.583, 0.0165, 0.9279], ["B", 0.7693, 0.7238, 0.8321], ["O", 0.4283, 0.1004, 0.5487], ["O", 0.9365, 0.501, 0.6441], ["O", 0.0816, 0.9444, 0.7913], ["O", 0.5611, 0.4314, 0.5004], ["O", 0.1671, 0.7541, 0.8618], ["Tb", 0.5559, 0.0803, 0.6625], ["Tb", 0.2229, 0.0977, 0.9177], ["B", 0.3173, 0.2397, 0.6483], ["B", 0.8272, 0.7503, 0.5608], ["Tb", 0.263, 0.8691, 0.6152], ["Tb", 0.8475, 0.3516, 0.682], ["O", 0.4274, 0.9989, 0.613], ["O", 0.4816, 0.4168, 0.8198], ["O", 0.3271, 0.2364, 0.8761], ["O", 0.7595, 0.6477, 0.5632], ["O", 0.9331, 0.1138, 0.5609], ["Tb", 0.6882, 0.9242, 0.5058], ["B", 0.4422, 0.3542, 0.9451], ["O", 0.9505, 0.192, 0.8001], ["Tb", 0.4723, 0.6295, 0.9039], ["Tb", 0.9816, 0.2915, 0.5111], ["O", 0.254, 0.677, 0.6157], ["O", 0.472, 0.8925, 0.9688], ["O", 0.5865, 0.1265, 0.5972], ["O", 0.5825, 0.2374, 0.7464], ["O", 0.8628, 0.3673, 0.5566], ["Tb", 0.2421, 0.511, 0.5279], ["O", 0.2033, 0.3023, 0.8222], ["O", 0.4797, 0.7523, 0.8507], ["B", 0.4801, 0.0749, 0.5853], ["O", 0.8835, 0.2801, 0.7422], ["Tb", 0.7951, 0.7224, 0.9269], ["O", 0.3619, 0.621, 0.7114], ["Tb", 0.6071, 0.6191, 0.5156], ["Tb", 0.9901, 0.9299, 0.5428], ["O", 0.6657, 0.2489, 0.6799], ["O", 0.6596, 0.5778, 0.8958], ["Tb", 0.4852, 0.2493, 0.5042], ["O", 0.1582, 0.9942, 0.5054], ["O", 0.8823, 0.9443, 0.4845], ["Tb", 0.648, 0.4875, 0.7853], ["O", 0.8293, 0.9808, 0.867], ["O", 0.064, 0.1485, 0.4682], ["O", 0.9491, 0.7336, 0.5601], ["Tb", 0.0861, 0.9266, 0.7203], ["O", 0.8409, 0.1743, 0.4849], ["O", 0.9844, 0.728, 0.9513], ["Tb", 0.3649, 0.8261, 0.7248], ["Tb", 0.9276, 0.5388, 0.5782], ["O", 0.2009, 0.779, 0.7711], ["O", 0.2209, 0.8642, 0.6807], ["B", 0.164, 0.0942, 0.4827], ["Tb", 0.0535, 0.1426, 0.6149], ["O", 0.5072, 0.2494, 0.9432], ["Tb", 0.0729, 0.3356, 0.7663], ["O", 0.7258, 0.9714, 0.6668], ["O", 0.1974, 0.2161, 0.7313], ["B", 0.7798, 0.3821, 0.8592], ["B", 0.2027, 0.9032, 0.7876], ["O", 0.1065, 0.9635, 0.5976], ["O", 0.5119, 0.8069, 0.5266], ["O", 0.1306, 0.536, 0.5824], ["O", 0.3117, 0.8156, 0.5472], ["O", 0.3622, 0.1546, 0.8118], ["O", 0.2728, 0.1462, 0.4745], ["O", 0.4763, 0.6092, 0.7965], ["O", 0.8839, 0.3739, 0.4532], ["O", 0.1373, 0.9495, 0.8824], ["B", 0.6389, 0.3035, 0.7152], ["O", 0.2682, 0.911, 0.8273], ["B", 0.4232, 0.5204, 0.8207], ["O", 0.1518, 0.2586, 0.5695], ["O", 0.1386, 0.1114, 0.9806], ["O", 0.031, 0.4204, 0.7015], ["O", 0.4444, 0.4259, 0.9109], ["O", 0.8233, 0.8778, 0.9796], ["B", 0.0399, 0.4888, 0.6674], ["O", 0.8911, 0.4267, 0.8625], ["O", 0.7812, 0.5113, 0.9492], ["O", 0.38, 0.3766, 0.9791], ["B", 0.2907, 0.5601, 0.7313], ["O", 0.6802, 0.868, 0.9006], ["O", 0.7559, 0.1388, 0.7762], ["O", 0.143, 0.5415, 0.6557], ["O", 0.8475, 0.7124, 0.8637], ["O", 0.4575, 0.9841, 0.7068], ["O", 0.2246, 0.5053, 0.7566], ["Tb", 0.2314, 0.4143, 0.8903], ["O", 0.6068, 0.6592, 0.9722], ["B", 0.8139, 0.924, 0.683], ["O", 0.3928, 0.3525, 0.4529], ["O", 0.6572, 0.2333, 0.4581], ["Tb", 0.5408, 0.2806, 0.8681], ["B", 0.4791, 0.7303, 0.8104], ["Tb", 0.4694, 0.9666, 0.8328], ["B", 0.7226, 0.1906, 0.4893], ["B", 0.6368, 0.1418, 0.7689], ["O", 0.3643, 0.878, 0.4433], ["O", 0.0028, 0.4916, 0.8025], ["B", 0.1783, 0.5888, 0.6181], ["O", 0.0786, 0.4677, 0.4913], ["O", 0.0423, 0.1629, 0.8908], ["O", 0.1969, 0.2308, 0.6582], ["O", 0.8875, 0.2261, 0.6359], ["O", 0.5303, 0.0248, 0.4753], ["Tb", 0.3814, 0.1289, 0.744], ["O", 0.7255, 0.7523, 0.484], ["B", 0.0345, 0.2414, 0.9227], ["O", 0.4012, 0.6292, 0.5289], ["O", 0.4733, 0.8176, 0.783], ["O", 0.6507, 0.0994, 0.9839], ["O", 0.5949, 0.6057, 0.448], ["B", 0.8589, 0.2048, 0.7733], ["Tb", 0.9881, 0.0441, 0.8422], ["O", 0.4002, 0.2102, 0.6756], ["B", 0.7456, 0.899, 0.8655], ["O", 0.2386, 0.5569, 0.9414], ["O", 0.2659, 0.9726, 0.7568], ["O", 0.2553, 0.9175, 0.9583], ["O", 0.0794, 0.5189, 0.867], ["O", 0.7877, 0.8648, 0.5601], ["O", 0.0695, 0.099, 0.6888], ["B", 0.1923, 0.8716, 0.8575], ["O", 0.74, 0.6382, 0.805], ["O", 0.5584, 0.0629, 0.7813], ["B", 0.9861, 0.4796, 0.8438], ["O", 0.7153, 0.3759, 0.8963], ["B", 0.293, 0.2295, 0.8339], ["O", 0.6765, 0.4158, 0.7228], ["B", 0.154, 0.1819, 0.6949], ["Tb", 0.1644, 0.7355, 0.9291], ["Tb", 0.3593, 0.963, 0.5053], ["O", 0.1424, 0.296, 0.9305], ["B", 0.4069, 0.749, 0.5358], ["O", 0.714, 0.8367, 0.8297], ["B", 0.7175, 0.4888, 0.9149], ["Tb", 0.7753, 0.2038, 0.5821], ["O", 0.3298, 0.5493, 0.8447], ["O", 0.361, 0.7675, 0.9257], ["B", 0.2679, 0.2886, 0.5737], ["O", 0.904, 0.8774, 0.6986], ["O", 0.6687, 0.1626, 0.5248], ["O", 0.5751, 0.0978, 0.8685], ["O", 0.9462, 0.2477, 0.9502]]}, "definitions": "The barrier for holes is the channel's valence edge less the insulator's, and that for electrons is the insulator's conduction edge less the channel's. By our own rule, the glass's valence edge passes over one filled level for every 20 anions, which in oxides usually puts it 0.2 to 0.7 eV under the highest, and with nitrogen can put it further. Its conduction edge passes over up to as many empty levels that are spread over fewer than ten atoms.", "run_times": ["r²SCAN and HSE06 on the channel's crystal in our DFT code (8 atoms): 46 s on 16 vCPUs (Intel Xeon).", "melt, quench and vibrations of the glass with PET-MAD, 6 runs (110 atoms): 1,417 to 1,731 s each on 4 vCPUs (Intel Xeon).", "r²SCAN relaxation of the glass in our DFT code, 6 runs (110 atoms): 133 to 554 s each on 16 vCPUs (AMD EPYC, Intel Xeon).", "levels of the glass in our DFT code, once with HSE06 and twice with dielectric-dependent PBE0, 6 runs (110 atoms): 217 to 412 s each on 16 vCPUs (AMD EPYC).", "melt and quench of the insulator on the channel with PET-MAD, 10 runs (240 atoms): 623 to 1,440 s each on 16 vCPUs (AMD EPYC, Intel Xeon).", "r²SCAN relaxation of the stack in our DFT code, 10 runs (240 atoms): 239 to 449 s each on 16 vCPUs (AMD EPYC)."]}